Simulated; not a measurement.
{"material": "amorphous Si₀.₆Nb₀.₄O₂.₂ on InP", "family": "amorphous insulators on silicon, germanium and other cubic channels", "design": {"channel": "InP", "host": "Si", "guest": "Nb", "share": 0.4, "nitrogen": 0}, "what": "one cell of amorphous Si₀.₆Nb₀.₄O₂.₂", "formula": "Nb14O77Si21", "method": "Quenched from the melt with the learned potential PET-MAD, which also gave the vibrations, and relaxed with its cell in r²SCAN (our DFT code). The gap with vibrations is from one snapshot, so its difference from the gap at rest is noisy. A gap is at Γ. It passes over one filled level for every 20 anions, and up to as many empty ones that are spread over fewer than ten atoms. The optical permittivity is from r²SCAN in VASP.", "check_against_measurements": {"summary": "This method failed its check, against internal photoemission from one group on 12 channels and photoemission from seven groups on silicon. Between channels, a change in the insulator's conduction edge over the channel's valence edge was 0.68 eV off (root mean square), where 0.5 was allowed and predicting no change gives 0.70. A change of insulator was 0.69 eV off for electrons, against 0.64, and 0.87 for holes, against 0.92. Without silica, both were about twice as far off as predicting no change. Against internal photoemission, the conduction edges of insulators other than silica lay 0.5 eV too low on silicon, on average, and 0.5 eV too high on germanium. Barriers for holes were 0.7 eV too high on average, and Al₂O₃'s and HfO₂'s on silicon 0.9 to 2.3 eV too high. Nine of the alloy channels weren't compared, SiGe among them. The channel's gap, which the barrier for electrons subtracts, is unchecked, as are the density, the permittivity and the bonds.", "properties": {}}, "caveats": ["By our own rule, a cell is partly crystallised if its cations' strongest Bragg peak is over half a perfect crystal's. Glassy ones have 0.15 to 0.4 of it, and some lie between.", "The hybrid's gaps of these glasses can miss those of real films by about 2 eV either way. Silica's is 9.9 eV against a measured 8.9 (Afanas'ev and Stesmans, 2000)."], "quench_ps": 13.8, "partly_crystallised": false, "density_g_cm3": 2.903, "optical_permittivity_zz": 2.801, "gap_ev": {"r2scan": 3.586, "hse06": 4.654, "dielectric_dependent_pbe0": 6.45, "dielectric_dependent_pbe0_with_vibrations": 6.127}, "cations": {"Nb": {"anions_around": 5.357, "median_bond_angstrom": 1.947}, "Si": {"anions_around": 4.048, "median_bond_angstrom": 1.617}}, "largest_force_left_ev_angstrom": 0.043, "structure_from_learned_potential": {"lattice_angstrom": [[12.129, 0.0, 0.0], [0.0, 12.129, 0.0], [0.0, 0.0, 12.129]], "sites_fractional": [["O", 0.5188, 0.2395, 0.8419], ["Nb", 0.9004, 0.9105, 0.5714], ["Nb", 0.2871, 0.9377, 0.0556], ["Nb", 0.8743, 0.6152, 0.5214], ["Si", 0.5619, 0.9207, 0.9866], ["O", 0.4059, 0.5219, 0.6318], ["O", 0.7242, 0.1898, 0.8772], ["O", 0.1641, 0.9563, 0.9744], ["Si", 0.1441, 0.684, 0.0534], ["O", 0.0855, 0.4207, 0.3273], ["O", 0.4725, 0.6612, 0.9798], ["O", 0.9954, 0.2094, 0.0714], ["Si", 0.9179, 0.7934, 0.0088], ["O", 0.088, 0.7262, 0.7377], ["O", 0.5038, 0.4711, 0.4419], ["O", 0.2669, 0.2926, 0.173], ["O", 0.705, 0.754, 0.2499], ["O", 0.9468, 0.8933, 0.9247], ["O", 0.9464, 0.9723, 0.7135], ["Nb", 0.3806, 0.6718, 0.6509], ["Si", 0.4857, 0.0171, 0.4541], ["Si", 0.646, 0.9744, 0.6494], ["Nb", 0.7325, 0.5989, 0.2217], ["Nb", 0.6544, 0.2125, 0.3807], ["O", 0.6706, 0.2655, 0.2427], ["O", 0.8585, 0.623, 0.3774], ["O", 0.4645, 0.278, 0.3711], ["O", 0.7879, 0.488, 0.8888], ["O", 0.9018, 0.291, 0.2404], ["Nb", 0.1919, 0.3284, 0.3143], ["O", 0.844, 0.7652, 0.569], ["Si", 0.3, 0.7187, 0.2267], ["O", 0.3006, 0.7377, 0.3587], ["O", 0.3146, 0.6028, 0.8237], ["O", 0.3166, 0.0746, 0.1176], ["O", 0.7647, 0.994, 0.5926], ["Si", 0.7244, 0.8634, 0.1772], ["O", 0.0512, 0.8628, 0.5639], ["O", 0.4393, 0.7439, 0.5267], ["O", 0.3996, 0.2372, 0.014], ["Si", 0.9889, 0.192, 0.2027], ["O", 0.754, 0.9595, 0.264], ["Si", 0.8226, 0.6091, 0.8495], ["Si", 0.7153, 0.3884, 0.6077], ["O", 0.6537, 0.852, 0.7001], ["O", 0.4876, 0.4386, 0.2138], ["O", 0.5943, 0.433, 0.6399], ["O", 0.5136, 0.4194, 0.977], ["Si", 0.6244, 0.7629, 0.7928], ["Si", 0.0452, 0.6019, 0.7116], ["O", 0.3358, 0.3734, 0.8549], ["O", 0.0432, 0.1297, 0.8674], ["O", 0.9085, 0.9637, 0.4238], ["O", 0.4258, 0.8937, 0.9777], ["O", 0.3136, 0.4359, 0.3412], ["Si", 0.4814, 0.4326, 0.5695], ["O", 0.9397, 0.2952, 0.8925], ["O", 0.7873, 0.1351, 0.3848], ["O", 0.8647, 0.688, 0.9479], ["O", 0.1627, 0.9477, 0.7478], ["O", 0.3197, 0.5014, 0.0287], ["O", 0.2696, 0.8776, 0.5282], ["O", 0.4209, 0.3136, 0.5745], ["O", 0.246, 0.7561, 0.9897], ["O", 0.6255, 0.5837, 0.1204], ["O", 0.7065, 0.4662, 0.2946], ["O", 0.033, 0.7571, 0.0651], ["Nb", 0.787, 0.3711, 0.1818], ["Si", 0.3767, 0.2368, 0.4741], ["Si", 0.4425, 0.4132, 0.3351], ["O", 0.0994, 0.1985, 0.2708], ["O", 0.6115, 0.0686, 0.7367], ["O", 0.1253, 0.5079, 0.7612], ["O", 0.4286, 0.9162, 0.3892], ["O", 0.7173, 0.6689, 0.7926], ["O", 0.9289, 0.0753, 0.2306], ["Nb", 0.1789, 0.8263, 0.6479], ["Si", 0.4427, 0.3207, 0.9195], ["Si", 0.8475, 0.0306, 0.3248], ["O", 0.9177, 0.5953, 0.7562], ["O", 0.6156, 0.9022, 0.1074], ["O", 0.6207, 0.8321, 0.9071], ["O", 0.2495, 0.2524, 0.4461], ["O", 0.5743, 0.0471, 0.9472], ["O", 0.5705, 0.0824, 0.3737], ["O", 0.7603, 0.333, 0.0397], ["O", 0.7755, 0.3396, 0.7149], ["O", 0.0184, 0.5898, 0.5764], ["O", 0.5041, 0.7092, 0.7679], ["O", 0.3231, 0.8016, 0.7474], ["Si", 0.0645, 0.234, 0.9581], ["Nb", 0.7989, 0.3294, 0.8761], ["Nb", 0.0421, 0.9823, 0.8383], ["Si", 0.3574, 0.8187, 0.4466], ["O", 0.8289, 0.8394, 0.0965], ["O", 0.2929, 0.8489, 0.1808], ["O", 0.8433, 0.5191, 0.1471], ["O", 0.6904, 0.2999, 0.5066], ["O", 0.7851, 0.4942, 0.5604], ["O", 0.1879, 0.664, 0.1777], ["Nb", 0.3692, 0.7244, 0.8913], ["Nb", 0.4589, 0.53, 0.0843], ["O", 0.3998, 0.1084, 0.4978], ["O", 0.5515, 0.9683, 0.5571], ["Nb", 0.2132, 0.4705, 0.8931], ["O", 0.4041, 0.6493, 0.1869], ["Si", 0.6048, 0.137, 0.8515], ["Si", 0.2881, 0.2046, 0.078], ["O", 0.1872, 0.1839, 0.9958], ["O", 0.1261, 0.5794, 0.9759], ["O", 0.1203, 0.3585, 0.936], ["O", 0.2394, 0.6769, 0.6]]}, "structure_after_r2scan": {"lattice_angstrom": [[12.169, 0.061, -0.351], [0.061, 12.186, -0.159], [-0.351, -0.159, 12.058]], "sites_fractional": [["O", 0.5105, 0.233, 0.8444], ["Nb", 0.8935, 0.9099, 0.574], ["Nb", 0.2944, 0.9334, 0.0555], ["Nb", 0.8694, 0.615, 0.5282], ["Si", 0.5637, 0.9214, 0.9841], ["O", 0.4085, 0.5218, 0.6298], ["O", 0.7202, 0.1941, 0.8754], ["O", 0.1668, 0.9574, 0.9712], ["Si", 0.1461, 0.6885, 0.0449], ["O", 0.0876, 0.4346, 0.2983], ["O", 0.4744, 0.658, 0.9838], ["O", 0.0002, 0.2037, 0.0778], ["Si", 0.9222, 0.8023, 0.0032], ["O", 0.0972, 0.7176, 0.7406], ["O", 0.5085, 0.4724, 0.4461], ["O", 0.2752, 0.2866, 0.1804], ["O", 0.7274, 0.7553, 0.2355], ["O", 0.9483, 0.8953, 0.9145], ["O", 0.9484, 0.9751, 0.7079], ["Nb", 0.3798, 0.6717, 0.6435], ["Si", 0.4758, 0.0218, 0.4481], ["Si", 0.6359, 0.968, 0.6488], ["Nb", 0.7423, 0.5967, 0.2265], ["Nb", 0.6486, 0.2108, 0.3771], ["O", 0.6647, 0.2623, 0.2399], ["O", 0.8492, 0.6214, 0.3817], ["O", 0.4605, 0.2824, 0.3685], ["O", 0.7956, 0.4904, 0.8858], ["O", 0.8994, 0.2905, 0.2419], ["Nb", 0.1949, 0.3427, 0.3086], ["O", 0.8368, 0.7627, 0.5749], ["Si", 0.3034, 0.7177, 0.2258], ["O", 0.2949, 0.7386, 0.3573], ["O", 0.3096, 0.5931, 0.8236], ["O", 0.3252, 0.0702, 0.12], ["O", 0.7526, 0.9797, 0.5932], ["Si", 0.7369, 0.8676, 0.1705], ["O", 0.0411, 0.8438, 0.5632], ["O", 0.4369, 0.7485, 0.5274], ["O", 0.4012, 0.233, 0.019], ["Si", 0.9916, 0.1946, 0.2099], ["O", 0.763, 0.9625, 0.2629], ["Si", 0.8254, 0.6111, 0.8471], ["Si", 0.7187, 0.3888, 0.6081], ["O", 0.6354, 0.8466, 0.6971], ["O", 0.4895, 0.4384, 0.216], ["O", 0.6034, 0.4394, 0.6471], ["O", 0.5079, 0.415, 0.9814], ["Si", 0.6199, 0.7589, 0.7914], ["Si", 0.0454, 0.5971, 0.7149], ["O", 0.3272, 0.3635, 0.8574], ["O", 0.043, 0.1304, 0.8685], ["O", 0.9109, 0.9728, 0.4339], ["O", 0.4283, 0.8952, 0.9777], ["O", 0.3167, 0.4504, 0.3354], ["Si", 0.4893, 0.4352, 0.573], ["O", 0.9379, 0.2929, 0.9033], ["O", 0.7845, 0.1386, 0.3872], ["O", 0.8677, 0.6924, 0.9479], ["O", 0.1598, 0.9428, 0.7463], ["O", 0.3173, 0.5036, 0.0279], ["O", 0.2617, 0.8754, 0.5307], ["O", 0.4371, 0.3137, 0.5764], ["O", 0.2474, 0.7568, 0.9852], ["O", 0.6243, 0.5788, 0.1277], ["O", 0.7118, 0.4633, 0.2965], ["O", 0.0404, 0.7681, 0.0605], ["Nb", 0.7794, 0.3669, 0.184], ["Si", 0.378, 0.2461, 0.4721], ["Si", 0.4434, 0.4178, 0.335], ["O", 0.1036, 0.2088, 0.2809], ["O", 0.6097, 0.0657, 0.7361], ["O", 0.1194, 0.4963, 0.7613], ["O", 0.4124, 0.9193, 0.3872], ["O", 0.7173, 0.6691, 0.7884], ["O", 0.9356, 0.0802, 0.2431], ["Nb", 0.1724, 0.8192, 0.6449], ["Si", 0.4374, 0.3137, 0.9233], ["Si", 0.8521, 0.0375, 0.3303], ["O", 0.9181, 0.6002, 0.7549], ["O", 0.6216, 0.9049, 0.1059], ["O", 0.6204, 0.8302, 0.9063], ["O", 0.2523, 0.2785, 0.4505], ["O", 0.5778, 0.0457, 0.9449], ["O", 0.5633, 0.0816, 0.3724], ["O", 0.7523, 0.338, 0.0365], ["O", 0.7825, 0.3346, 0.7135], ["O", 0.0151, 0.5845, 0.5779], ["O", 0.5018, 0.699, 0.7708], ["O", 0.3242, 0.7937, 0.7471], ["Si", 0.0642, 0.2332, 0.966], ["Nb", 0.7985, 0.3309, 0.877], ["Nb", 0.049, 0.9829, 0.8417], ["Si", 0.3497, 0.8227, 0.4483], ["O", 0.8378, 0.8558, 0.0882], ["O", 0.3011, 0.8466, 0.1791], ["O", 0.8424, 0.5134, 0.1507], ["O", 0.6852, 0.3016, 0.5046], ["O", 0.7861, 0.4923, 0.563], ["O", 0.1923, 0.6637, 0.1698], ["Nb", 0.3666, 0.7139, 0.8891], ["Nb", 0.4625, 0.5309, 0.0876], ["O", 0.3916, 0.1161, 0.4863], ["O", 0.5387, 0.9715, 0.5544], ["Nb", 0.2098, 0.4643, 0.898], ["O", 0.4087, 0.6487, 0.1923], ["Si", 0.6027, 0.1356, 0.8514], ["Si", 0.2944, 0.1999, 0.0827], ["O", 0.1884, 0.1809, 0.0011], ["O", 0.1216, 0.5842, 0.966], ["O", 0.1195, 0.3575, 0.9483], ["O", 0.2371, 0.6733, 0.5907]]}, "run_times": ["r²SCAN and HSE06 on the channel's crystal in our DFT code (8 atoms): 28 s on 16 vCPUs (AMD EPYC).", "melt, quench and vibrations of the glass with PET-MAD, 6 runs (112 atoms): 2,250 to 2,415 s each on 4 vCPUs (AMD EPYC).", "r²SCAN relaxation of the glass in our DFT code, 6 runs (112 atoms): 151 to 645 s each on 16 vCPUs (AMD EPYC, Intel Xeon).", "levels of the glass in our DFT code, once with HSE06 and twice with dielectric-dependent PBE0, 6 runs (112 atoms): 336 to 1,456 s each on 16 vCPUs (AMD EPYC, Intel Xeon).", "melt and quench of the insulator on the channel with PET-MAD, 10 runs (244 atoms): 510 to 2,086 s each on 16 vCPUs (AMD EPYC, Intel Xeon).", "r²SCAN relaxation of the stack in our DFT code, 10 runs (244 atoms): 252 to 697 s each on 16 vCPUs (AMD EPYC, Intel Xeon)."]}